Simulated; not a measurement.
{"formula": "La3In", "space_group": "I4/mmm", "property": "optical response and colour of a metal", "method": {"name": "r²SCAN", "program": "dft", "known_error": "In our tests on 21 metals, its reflectance near 633 nm missed the measured one by 4 percentage points in the median, but by 19 to 28 in copper, TiN and AuAl₂, and in an earlier test by 38 in VN."}, "notes": ["The spectrum is that of independent particles, without local fields or spin–orbit coupling. The free electrons' damping isn't calculated, but taken as 0.1 eV. The transitions between bands are smeared by 0.1 eV, and their lifetimes, which would smooth peaks and dips, are left out.", "A reflectance is a flat surface's at normal incidence, and the colour is that of its mirror reflection in daylight. They and ε are means over polarisations. The film is free-standing and has that mean ε, and the sunlight is AM1.5G. The sphere is far smaller than the wavelength, and a value for a range is a mean over photon energy.", "These are the figures of the magnetic order that is given, and can change much with that order. The plasma energy and colour can be far off if the moments are false. r²SCAN misplaces the f levels of La, so the transitions from or to them are unreliable.", "The lowest plasmon is taken as the first energy at which ε₁ rises through zero with an ε₂ under 2, or under 5 if that zero is sharp. The strongest peak of energy loss can lie far higher. Over 8 eV ε₁ often grazes zero, so the plasmon can be many eV wide, and another zero could have counted. Its energy hasn't been tested against measurement."], "caution": "The crystal's structure or ground state is in some doubt; see the notes after the results.", "values": {"unscreened_plasma_energy_of_free_electrons_eV": 3.86, "least_unscreened_plasma_energy_over_polarisations_eV": 3.72, "polarisation_of_plasmon_and_onset": "none, as they are those of the mean ε", "lowest_plasmon_eV": 9.8, "interband_onset_eV": null, "reflectance_percent": {"450 nm": 66, "550 nm": 65, "633 nm": 67, "650 nm": 67}, "permittivity_at_633_nm": {"ε1": -12, "ε2": 23}, "interband_ε2": {"0.5 eV": 69, "0.75 eV": 52, "1 eV": 44, "1.25 eV": 40, "1.5 eV": 40, "2 eV": 22, "3 eV": 9.6, "5 eV": 5.3}, "plasmonic_quality_−ε1/ε2_at_633_nm": 0.51, "colour_CIELAB": {"L*": 85, "a*": 0, "b*": 0, "C*": 0}, "sunlight_absorbed_by_an_opaque_piece_percent": 33, "daylight_through_a_10_nm_film_percent": 20, "width_of_hyperbolic_range_eV": 0.0, "absorption_of_a_small_sphere_in_water_um2_per_um3": {"400 to 700 nm": 16, "700 to 1350 nm": 3.7}, "mean_interband_ε2_from_800_to_2500_nm": 47}, "structure": {"cell": {"a": 4.992, "c": 10.44}, "sites": [["La", "2a", 0, 0, 0], ["La", "4d", 0, 0.5, 0.25], ["In", "2b", 0, 0, 0.5]], "relaxed_in": "r²SCAN", "starting_structure": "a calculated one from the Alexandria database"}, "ground_state": {"method": "r²SCAN", "program": "dft", "energy_above_hull_meV_per_atom": 25, "magnetic_order": "ferromagnetic", "kind_of_order_is_decided_in_this_method": false}, "notes_on_the_results": {"notes": ["The free electrons' plasma energy is 3.86 eV (3.9 across c and 3.7 along c). With the transitions between bands, the lowest plasmon lies at 9.80 eV, where the mean ε₁ rises through zero and ε₂, with the free electrons' part, is 0.41.", "Up to 8 eV, the mean ε₂ of the transitions between bands has a local peak of 7.7 at 4.7 eV. It is already over 1 at 0.3 eV, the lowest energy that is looked at, so no onset is given. A clear window, in which it stays under 1 just above the plasmon, is looked for only where the plasmon lies under 5 eV.", "At 633 nm, depending on the polarisation, it reflects 65% across c and 71% along c, a contrast of 6 points.", "The absorption of a small sphere of it in water has no strong, clear peak between 0.5 and 5 eV, but rises to 100 μm² per μm³ by 5 eV. The sphere's plasmon needs ε₁ near −3.5 and a small ε₂.", "From 0.58 eV to 1.38 eV, ε₁ is negative for one polarisation and positive for another. But to count as hyperbolic it has to be larger in size than ε₂ in both, and no such range is 0.05 eV wide. Within that stretch it comes nearest at 0.72 eV, where ε is −21 + 57i across c and 17 + 55i along c.", "The remaining notes are on the crystal's structure and ground state.", "The crystal lies 25 meV per atom above another structure of this formula, one built by analogy with a form of Pr₃In, in space group P6_3/mmc.", "Another structure of this formula, a measured one (COD 1538828) in space group Pm-3m, lies 19 meV per atom below the crystal.", "The magnetic order is undecided, since the lowest states are too close to rank with confidence. DFT often gives a metal weak moments that the real one lacks, so this one's may not be real."]}, "run_times": {"this_property": ["r²SCAN single point with independent-particle optics (4 atoms, 1,600 k-points, 800-point k-mesh for the optics, 97 bands, k·p interpolation between the k-points, spin-polarised): 2.2 min on 4 vCPUs (Intel Xeon)."]}}